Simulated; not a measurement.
{"formula": "LaGa", "space_group": "P2_12_12_1", "property": "relaxed structure and formation energy", "method": {"name": "r²SCAN", "program": "dft", "known_error": "On alloys and other crystals with few anions or none in our tests, it missed measured formation enthalpies by 0.05 eV per atom and volumes by 1.5% on average. Its competing phases and elements may have used any of our builds. Put on one zero, their energies agreed within 0.13 meV per atom in nine of ten, but about one magnetic run in fifty ended in another state."}, "notes": ["A learned potential took the relaxation's first steps, and DFT finished it. No distortion of lower symmetry was looked for, except any that an order of spins or orbitals brings, so the crystal may be unstable against one.", "The hull is built from a list of measured and predicted phases of these elements, in the same method. Most of those were relaxed by a learned potential and then loosely by DFT, which in a few left the potential's cell as it was.", "The states at the Fermi level are averaged over about 0.1 eV.", "A label such as La1 counts that element's sites, in the structure's order.", "The formation energy is relative to double hcp La and α-Ga."], "values": {"formation_energy_eV_per_atom": -0.647, "energy_above_hull_meV_per_atom": 43, "cohesive_energy_eV_per_atom": 4.03, "band_gap_eV": 0.0, "states_at_fermi_level_per_eV_per_atom": 0.62, "unenhanced_sommerfeld_coefficient_mJ_per_K2_per_mol_of_atoms": 1.45, "density_g_per_cm3": 6.49, "volume_Å3_per_atom": 26.69, "magnetic_order": "none", "dimensions_of_bonding": 3, "is_polar": false, "nearest_neighbours_Å": {"Ga–Ga": 2.62, "La–Ga": 3.11}, "neighbours": {"La1": "7 Ga at 3.12 to 3.47 Å and 6 La (1 at 3.28 and 5 at 3.71 to 4.05 Å)", "La2": "8 Ga at 3.11 to 3.56 Å and 6 La (1 at 3.28 and 5 at 3.71 to 4.05 Å)", "Ga1": "2 Ga at 2.62 and 2.68 Å (90° apart) and 8 La at 3.23 to 3.56 Å", "Ga2": "2 Ga at 2.62 and 2.68 Å (133° apart) and 7 La at 3.11 to 3.39 Å"}, "lowest_mixture_of_other_formulas": [{"formula": "La3Ga4", "space_group": "Immm", "share_of_atoms": 0.583, "formation_energy_eV_per_atom": -0.745, "structure_is_from": "Alexandria"}, {"formula": "La3Ga2", "space_group": "C2/c", "share_of_atoms": 0.417, "formation_energy_eV_per_atom": -0.583, "structure_is_by_analogy": true}], "energy_above_that_mixture_meV_per_atom": 30}, "structure": {"cell": {"a": 5.972, "b": 6.192, "c": 11.55}, "sites": [["La", "4a", 0.1169, 0.0656, 0.481], ["La", "4a", 0.1473, 0.6876, 0.6796], ["Ga", "4a", 0.1308, 0.5632, 0.3973], ["Ga", "4a", 0.1658, 0.8218, 0.219]], "relaxed_in": "r²SCAN", "before_relaxation": {"source": "a calculated one from the Alexandria database", "space_group": "P2_12_12_1", "cell": {"a": 5.972, "b": 6.165, "c": 11.635}, "sites": [["La", "4a", 0.1233, 0.0671, 0.4822], ["La", "4a", 0.1475, 0.6851, 0.681], ["Ga", "4a", 0.1364, 0.5649, 0.4014], ["Ga", "4a", 0.1608, 0.8219, 0.2193]]}}, "notes_on_the_results": {"notes": ["The crystal lies 43 meV per atom above another structure of this formula, one from the Materials Project in space group Cmcm. That structure has a formation energy of −0.690 eV per atom and 28.0 Å³ per atom, and is listed with 4 atoms in its primitive cell. On its own mesh of k-points, that structure's gap is zero in r²SCAN.", "No lower state came from starting with parallel or opposed spins."]}, "run_times": {"relaxation_and_ground_state": ["The learned potential PET-MAD, first guess at the structure, which DFT may not use (16 atoms): 9 s on 4 vCPUs (Intel Xeon).", "r²SCAN single point, 2 runs (16 atoms): 19 s (72 k-points, light settings) and 2.3 min (24 k-points, spin-polarised) on 4 vCPUs (Intel Xeon).", "r²SCAN single point, 10 runs (16 atoms): from 10 s (216 k-points) to 4.4 min (72 k-points, spin-polarised, light settings) on 16 vCPUs, summing to 15 min.", "r²SCAN relaxation (16 atoms, 100 k-points, 6 steps): 45 s on 16 vCPUs (Intel Xeon).", "r²SCAN single point with band energies (16 atoms, 120 k-points, bands at 135 k-points): 68 s on 16 vCPUs (Intel Xeon).", "Together these used 4.8 vCPU-hours."]}}